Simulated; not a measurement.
{"formula": "Ba2Te3", "space_group": "P-1", "property": "refractive index and optical absorption", "method": {"name": "r²SCAN+rVV10 by independent particles, moved to HSE06's gap, without excitons, local fields, phonons or spin–orbit coupling", "program": "dft", "known_error": "In our tests on 54 crystals with direct gaps over 1.2 eV, it missed the refractive index measured below the gap by 3% on average, while Abbe numbers were about a quarter too high, and absorption near the edge was often only half the measured."}, "notes": ["Local fields, which are strong in a molecule or a molecular ion, would lower the index most along its bonds, and can halve the birefringence. If p, d or f levels of Te form a band edge, spin–orbit coupling mixes them, which can brighten a weak or forbidden transition, though not one that parity forbids, and can shrink the spread between polarisations.", "The onsets share the error of HSE06's gap. In our tests on 150 semiconductors to which it gave 1 to 4 eV, HSE06 missed the measured gap by 0.3 eV on average, and was up to about 1 eV too narrow in ionic ones.", "Coordinates of k are in the reciprocal axes of the conventional cell.", "The remaining notes are on the crystal's structure and ground state.", "Without spin–orbit coupling, a narrow gap in r²SCAN+rVV10 of a compound of Sb, Te, Hg or Tl can be too wide as well as too narrow."], "structure": {"cell": {"a": 5.289, "b": 5.881, "c": 7.133, "alpha": 84.03, "beta": 78.66, "gamma": 73.53}, "sites": [["Ba", "2i", 0.3325, 0.2874, 0.2334], ["Te", "1a", 0, 0, 0], ["Te", "2i", 0.3014, 0.3077, 0.7226]], "relaxed_in": "r²SCAN+rVV10", "starting_structure": "a calculated one from the Alexandria database"}, "values": {"refractive_index_at_long_wavelengths": 2.8, "electronic_permittivity": 8.24, "refractive_index_at_589_nm": 4.04, "refractive_index_at_589_nm_by_polarisation": {"at 39° from a": 2.52, "at 36° from c": 2.57, "at 48° from b": 7.02}, "birefringence_at_long_wavelengths": 1.342, "birefringence_at_589_nm": 4.498, "abbe_number": null, "onset_of_direct_absorption_at_1_per_μm_eV": 1.82, "onset_above_band_gap_eV": 0.36, "onset_of_direct_absorption_at_10_per_μm_eV": 2.02, "direct_absorption_at_589_nm_per_μm": 20, "efficiency_of_an_ideal_solar_cell_0.5_μm_thick_by_direct_absorption_percent": 23.6}, "ground_state": {"method": "r²SCAN+rVV10", "program": "dft", "energy_above_hull_meV_per_atom": 72, "magnetic_order": "none"}, "notes_on_the_results": {"notes": ["Every transition is moved up by 0.39 eV, which makes the least direct gap 1.46 eV, as in HSE06. That is also its band gap, to within 0.02 eV.", "The transition across r²SCAN+rVV10's least direct gap, at the zone-boundary point k = (0.5, 0, 0), is forbidden or nearly so: its Kane energy 2|p|²/m is under 0.01 eV. The first transition at that point whose mean Kane energy is 1 eV or more lies 0.49 eV higher.", "Direct absorption that is under 1 per μm, but can still matter in a thick piece, begins at the least direct gap of 1.46 eV.", "Some polarisation reaches 1 per μm at 1.63 eV, and at 2.83 eV all of them do, a spread of 1.20 eV. The first polarisation lies at 45° from b and the last at 51° from b, 84° apart.", "Up to 8 eV, the mean ε₂, smoothed, has peaks of 14 at 2.3 eV and 7.7 at 5.7 eV.", "Light of 589 nm lies above the direct gap, so the index there is the real part of a complex one, which we haven't tested and which can change fast with the wavelength. The mean index doesn't rise from 656 nm to 486, where it is 3.64 and 2.95, so it has no Abbe number.", "The mean indices, the absorption, its onsets and the efficiency are from n and k averaged over the three principal polarisations, whose permittivities are the eigenvalues of the complex tensor. The electronic permittivity is the mean of those eigenvalues in the static limit, and so needn't be the mean index squared. At 589 nm the three polarisations have indices of 2.53, 2.56 and 7.02, and coefficients 4πk/λ of 0.89, 0.70 and 58 per μm. The onsets that are given for single polarisations are for linear ones, which needn't be these. Where the polarisations differ much, a real film or powder can be far from their mean, depending on its grains' size and orientation.", "Sunlight (AM1.5G) offers 30.8 mA/cm² above the band gap of 1.45 eV, of which a film 500 nm thick on a mirror, with no reflection at its front, absorbs 22.4. With only the radiative loss of a perfect absorber with that gap, a film's efficiency would be 23.6%."]}, "run_times": {"this_property": ["HSE06 single point with band energies (5 atoms, 72 k-points, bands at 6 k-points): 25 s on 16 vCPUs (AMD EPYC).", "r²SCAN+rVV10 single point with independent-particle optics, 2 runs (5 atoms, 90 k-points): 16 s (1 k-point for the optics, 20 empty bands) and 14 min (46 empty bands) on 4 vCPUs (AMD EPYC).", "Together these used 65 vCPU-minutes."]}}